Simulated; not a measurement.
{"property": "core-level binding energies and their shifts (XPS)", "surface": "bare GaN(10-10)", "species": "HCOOH (formic acid), adsorbed whole. 1 of its O is bonded to 1 Ga of the surface; its C is bonded to 1 N of the surface. It donates 1 hydrogen bond.", "structure_from": "r²SCAN+rVV10 in our DFT code relaxed it, after a search with a learned potential. It's the lowest structure found in which the adsorbate stays whole, but the search also met a lower product of a reaction. In that functional it lies at -1.79 eV from the clean slab and the free adsorbate.", "series": ["Core levels after adsorption of HCOOH on the bare nonpolar faces of hexagonal semiconductors, changing the compound"], "slab": "The slab was cut from the bulk crystal, with 4 bilayers and a bare, relaxed back. The lowest 2 are held. Here its cell has 48 Ga, 48 N, 2 O, C and 2 H in all, on 0.99 nm², which makes 1.01 of the added species per nm².", "definition": "A binding energy is the energy that takes one electron out of that atom's core shell, with the other electrons relaxed and the nuclei held, as in the main line of an X-ray photoelectron spectrum (XPS). It counts from the clean face's vacuum level, with the substrate's own lines held where they are on the clean face, as spectra are aligned in practice. A measured spectrum counts from the sample's Fermi level, and so lies several eV lower, so it's the distances between the lines here, the substrate's included, that compare with one. A shift is this line less the other, so that a positive one is a higher binding energy. Its initial-state part is the change in the depth of the shell's Kohn–Sham level without a hole, and its final-state part is the rest, which is negative where the hole is better screened. Satellites, multiplets and vibrations are left out.", "method": "Plane-wave PAW DFT in VASP 6.6.1, in r²SCAN, HSE06 and PBEsol, all on that one structure, with a cutoff of 450 eV, real-space projectors, Gaussian smearing of 0.05 eV, the Γ point, and the Coulomb kernel cut off across the vacuum. The PAW files are Ga_d, N_GW, O, C and H. Each energy is the difference of two self-consistent total energies, with and without the hole (ΔSCF). The hole is spherical and has no spin, and the rest of the core is frozen. The runs have no spin. The electron leaves the slab. Our own classical correction turns the thin slab, with a hole in every cell, into a thick solid with one hole. It treats the hole as a charge in a layered dielectric (after Komsa and Pasquarello, Phys. Rev. Lett. 110, 095505, 2013), whose permittivity is the slab's own answer to a field in r²SCAN. With a hole the bands' fillings are held, with few or no empty bands, so VASP's warnings of too few bands and of their order are expected. The energy is minimised until a step gains under 3 meV, or for at most 16 steps (twice, if those still gain over 30), in PBEsol from the ground state's orbitals, and then in each other functional from the last one's. That aims at the state which grows out of the ground state, though where the hole pulls an empty level down, electrons can drift into it. Charges are Bader's, from critic2, and count the hole's own. They're only a rough guide to a shift, since a hole makes its atom's basin swell, and the border between two atoms of one element moves easily. So a species' gain of Bader electrons overstates what the hole draws from the slab, most of all where its atom is bonded to the surface. A bond here is a distance within about 0.4 Å of the sum of two covalent radii.", "scale": "The calculation gives only differences, so each functional is made to match one measured line of each element, which no shift depends on: O 1s at 539.9 eV in H2O gas (as given by Ozaki et al., 2016); C 1s at 290.84 eV in CH4 gas (as given by Wang and Chong, 2025); Ga 2p3/2 at 1116.4 eV from the Fermi level in gallium (as given by the X-Ray Data Booklet), with HSE06 made to match r²SCAN on GaMe3 gas instead; N 1s at 405.52 eV in NH3 gas (as given by Jana and Herbert, 2023). ", "known_errors": "Our lab check was on OH, water and small molecules on oxides, half of them on TiO₂. r²SCAN missed 14 measured shifts between two lines of one element in one sample by 0.30 eV on average, or 11% of their mean size (HSE06 by 0.31 eV and PBEsol by 0.29 eV), and by 1.1 at most, and had the right sign in 14 of the 14 of 0.2 eV or more. It missed 4 distances between lines of unlike elements by 0.34 eV on average, or 0.16% (HSE06 by 0.26 eV and PBEsol by 0.53 eV), and by 0.5 at most. That met our own marks. It had no case like this one, with such a species on this sort of substrate, so these values' errors may be larger. The scale of Ga is set in a metallic crystal, and carries over to other materials less well. On such scales r²SCAN's binding energies of gases were off from measurements by -0.1 to +0.1 eV for Sn, -1.2 to -0.3 eV for Ti, -1.1 to -0.3 eV for Cr, +0.3 to +0.4 eV for Fe and +0.2 to +0.9 eV for Co (at most 0.3%), and no other element was tested. A distance between such a line and another element's has that error too, and shifts between like compounds should be surer. On the molecules by which we chose the PAW files, r²SCAN's shifts differed on average from those of all-electron PySCF, whose whole core relaxes, by 0.03 eV for O (2%; 8 molecules; 0.05 eV in the final-state part alone), 0.05 eV for C (1%; 10 molecules; 0.03 eV in the final-state part alone), 0.04 eV for Ga (2%; 4 molecules; 0.29 eV in the final-state part alone) and 0.04 eV for N (1%; 8 molecules; 0.02 eV in the final-state part alone). In tests on a few insulators and semiconductors, a line moved by 0.03 eV on average and 0.16 at most with the holes twice as far apart, at the same coverage (21 holes, in PBEsol); by 0.03 eV on average and 0.10 at most with a thicker slab (9 holes, in PBEsol); by 0.01 eV on average and 0.08 at most with a finer k-mesh (15 holes, in PBEsol); by 0.03 eV on average and 0.13 at most with a cutoff of 600 eV and exact projectors (9 holes, in r²SCAN). Between our thin slabs of one compound, the distance of the substrate's own lines from each other varies by up to about 0.4 eV (0.7 in SrTiO₃). No shift of a surface species from a free molecule was checked against measurements, and such a one also has the error of the face's vacuum level. The lines are for this coverage, and include the field of the species in the other cells. In three PBEsol tests outside metals, a quarter of the coverage moved a line by 0.14 to 0.37 eV, or 14 to 27% of the species' change to the vacuum level. A line also depends on its structure: bonds 0.02 Å shorter moved one molecule's Hf 4f by 0.22 eV.", "substrate": {"about": "Its own lines are of a hole on one atom near the clean slab's middle, which is only 5 Å under its outermost atoms, moved by their initial-state shifts to the mean of that element's atoms there.", "binding_energy_eV": {"Ga 2p3/2": {"r²SCAN": 1121.56, "HSE06": 1121.52, "PBEsol": 1121.49}, "N 1s": {"r²SCAN": 401.79, "HSE06": 401.79, "PBEsol": 402.08}}, "electronic_permittivity_in_the_slab's_middle_in_r²SCAN": 5.9, "change_of_the_vacuum_level_from_the_clean_face's_in_r²SCAN_eV": 0.68}, "lines": [{"line": "O 1s", "atom": "O1", "which_is": "O in HCOOH, bonded to C, and to Ga of the surface", "atoms_like_it_with_itself": 1, "bond_lengths_ang": {"C": [1.4], "surface Ga": [1.86]}, "height_over_the_clean_face's_outermost_heavy_atom_ang": 1.7, "binding_energy_eV": {"r²SCAN": 535.37, "HSE06": 535.29, "PBEsol": 535.54}, "shifts": [{"from": "free HCOOH's O bonded to C", "eV": {"HSE06": -3.58, "PBEsol": -3.42}, "initial-state_part_in_r²SCAN_eV": -0.91, "final-state_part_in_r²SCAN_eV": -2.6}], "in_r²SCAN": {"bader_charge_without_and_with_the_hole_e": [-1.19, -0.69], "species'_gain_of_bader_electrons_with_the_hole": 0.4, "correction_for_the_hole's_images_already_included_eV": 3.32}}, {"line": "C 1s", "atom": "C2", "which_is": "C in HCOOH, bonded to H and 2 O, and to N of the surface", "atoms_like_it_with_itself": 1, "bond_lengths_ang": {"H": [1.1], "O": [1.4, 1.4], "surface N": [1.51]}, "height_over_the_clean_face's_outermost_heavy_atom_ang": 1.4, "binding_energy_eV": {"r²SCAN": 292.6, "HSE06": 292.64, "PBEsol": 292.58}, "shifts": [{"from": "free HCOOH's C bonded to H and 2 O", "eV": {"r²SCAN": -3.13, "HSE06": -3.28, "PBEsol": -3.0}, "initial-state_part_in_r²SCAN_eV": -0.49, "final-state_part_in_r²SCAN_eV": -2.64}], "in_r²SCAN": {"bader_charge_without_and_with_the_hole_e": [1.41, 0.26], "species'_gain_of_bader_electrons_with_the_hole": 0.68, "correction_for_the_hole's_images_already_included_eV": 3.3}}, {"line": "O 1s", "atom": "O3", "which_is": "O in HCOOH, bonded to H and C", "atoms_like_it_with_itself": 1, "bond_lengths_ang": {"H": [0.98], "C": [1.4]}, "hydrogen_bonds": ["donated to N, 2.17 Å from the H"], "height_over_the_clean_face's_outermost_heavy_atom_ang": 2.0, "binding_energy_eV": {"r²SCAN": 536.87, "HSE06": 536.82, "PBEsol": 536.92}, "shifts": [{"from": "free HCOOH's O bonded to H and C", "eV": {"r²SCAN": -3.89, "HSE06": -3.93, "PBEsol": -3.84}, "initial-state_part_in_r²SCAN_eV": -1.74, "final-state_part_in_r²SCAN_eV": -2.15}], "in_r²SCAN": {"bader_charge_without_and_with_the_hole_e": [-1.23, -0.76], "species'_gain_of_bader_electrons_with_the_hole": 0.34, "correction_for_the_hole's_images_already_included_eV": 3.37}}, {"line": "Ga 2p3/2", "atom": "Ga4", "which_is": "surface Ga bonded to 3 N, and to O of the species", "atoms_like_it_with_itself": 1, "bond_lengths_ang": {"N": [1.92, 1.92, 1.98], "species O": [1.86]}, "height_over_the_clean_face's_outermost_heavy_atom_ang": 0.0, "binding_energy_eV": {"r²SCAN": 1121.94, "HSE06": 1121.93, "PBEsol": 1121.84}, "shifts": [{"from": "the substrate's own line", "eV": {"r²SCAN": 0.38, "HSE06": 0.42, "PBEsol": 0.34}, "initial-state_part_in_r²SCAN_eV": 0.03, "final-state_part_in_r²SCAN_eV": 0.35}], "in_r²SCAN": {"bader_charge_without_and_with_the_hole_e": [1.69, 2.0], "correction_for_the_hole's_images_already_included_eV": 3.07}}, {"line": "N 1s", "atom": "N5", "which_is": "surface N bonded to 3 Ga, and to C of the species", "atoms_like_it_with_itself": 1, "bond_lengths_ang": {"Ga": [1.91, 1.92, 1.98], "species C": [1.51]}, "height_over_the_clean_face's_outermost_heavy_atom_ang": -0.1, "binding_energy_eV": {"r²SCAN": 401.99, "HSE06": 402.02, "PBEsol": 402.28}, "shifts": [{"from": "the substrate's own line", "eV": {"r²SCAN": 0.2, "HSE06": 0.23, "PBEsol": 0.2}, "initial-state_part_in_r²SCAN_eV": -0.33, "final-state_part_in_r²SCAN_eV": 0.53}], "in_r²SCAN": {"bader_charge_without_and_with_the_hole_e": [-1.44, -1.26], "correction_for_the_hole's_images_already_included_eV": 3.09}}], "agreement_of_the_functionals": {"shifts_whose_sign_they_agree_on": 5, "shifts_whose_sign_they_disagree_on": 0, "their_mean_span": "0.13 eV, or 6% of the shifts' mean size"}, "clean_face's_top_atoms'_binding_energies_in_r²SCAN_eV": ["N bonded to 3 Ga, 0.0 Å deep: 400.98", "Ga bonded to 3 N, 0.3 Å deep: 1122.21", "Ga bonded to 4 N, 0.8 Å deep: 1121.22", "N bonded to 4 Ga, 0.9 Å deep: 402.21"], "structure": {"about": "In Å, with z along the outward normal. The atoms with lines are numbered, and the rest of the species and the slab's nearest atoms follow.", "cell_ang": [[10.845, 0.0, 0.0], [-4.937, 9.095, 0.0], [0.0, 0.0, 22.0]], "atoms": ["O1 0.00 0.00 0.00", "C2 -0.80 1.10 -0.30", "O3 -0.32 2.30 0.24", "Ga4 0.11 -0.57 -1.76", "N5 -0.86 1.15 -1.80", "H 0.63 2.37 -0.01", "H -1.81 0.99 0.12", "Ga -2.58 0.92 -2.60", "Ga 0.27 2.47 -2.60", "N 1.80 -0.40 -2.64", "N -0.98 -1.91 -2.61", "N 1.93 2.64 -1.71", "N -3.62 -0.37 -1.73", "N -2.23 0.39 -4.46", "N 0.55 1.89 -4.46", "N -3.47 2.65 -2.61", "N -0.67 4.16 -2.63", "Ga -2.20 6.99 -2.54", "Ga 1.47 0.18 -4.49", "Ga -1.30 -1.32 -4.48", "Ga -5.01 5.47 -2.53", "Ga 2.80 1.06 -1.98", "Ga -2.76 -1.95 -1.97", "N -3.31 5.69 -1.75", "Ga -2.45 4.12 -1.97"]}, "run_times": ["the ground state of a slab in VASP, in PBEsol and then r²SCAN and then HSE06, with its answer to a field (101 atoms): 2,090 s on 16 vCPUs (AMD EPYC).", "a core hole of a slab in VASP, in PBEsol and then r²SCAN and then HSE06, 5 runs (101 atoms): 822 to 1,305 s each on 16 vCPUs (AMD EPYC, Intel Xeon)."]}